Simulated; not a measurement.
{"formula": "Ni", "space_group": "P6_3/mmc", "property": "magnetic ground state among collinear orders", "method": {"name": "r²SCAN", "program": "dft", "known_error": "On metals of V to Ni other than oxides and halides in our tests, it told rightly whether a magnet has a net moment or is an antiferromagnet in 82 of 96, made strong magnets' net moments 14% too large on average, and gave moments to 13 of 22 that have no magnetic order. Its competing phases and elements may have used one too. Put on one zero, their energies agreed within 0.13 meV per atom in nine of ten, but about one magnetic run in fifty ended in another state."}, "notes": ["The moments are spins alone, and a site's is that within a sphere whose radius is about 0.4 of its atom's shortest bond.", "A label such as Ni1 counts that element's sites, in the structure's order.", "Moments that are too large can reverse the polarisation's sign, as they do in iron.", "A crystal with this formula and space group has been made, but this one began from another, predicted structure, and needn't have the same arrangement of atoms.", "In our tests r²SCAN made most magnetic metals' net moments too large, a few by over half. A weak moment can be several times too large, and even a large one may not be real."], "caution": "Some of these results are doubtful; see the notes after them.", "structure": {"cell": {"a": 2.458, "c": 8.069}, "sites": [["Ni", "2a", 0, 0, 0], ["Ni", "2c", "1/3", "2/3", 0.25]], "relaxed_in": "r²SCAN", "starting_structure": "a calculated one from the Alexandria database"}, "values": {"magnetic_order": "ferromagnetic", "kind_of_order_is_decided_in_this_method": true, "net_moment_μB_per_formula_unit": 0.73, "magnetisation_T": 0.81, "site_moments_μB": {"Ni1": 0.82, "Ni2": 0.79}, "spin_polarisation_at_fermi_level_percent": -78, "list_of_orders": [{"order": "parallel spins", "energy_meV_per_magnetic_atom": 0}, {"order": "spins opposed in none of the Ni1–Ni1 pairs at 2.45 Å and half of the Ni1–Ni2 pairs at 2.47 Å", "energy_meV_per_magnetic_atom": 58}, {"order": "spins opposed in none of the Ni1–Ni1 pairs at 2.45 Å and all of the Ni1–Ni2 pairs at 2.47 Å (0.4 to 0.6 μB on Ni)", "energy_meV_per_magnetic_atom": 92}]}, "measured": ["Measured on Ni (fcc, Fm-3m): saturation magnetisation 0.616 T (300 K).", "Measured on Ni (Fm-3m): saturation magnetisation 0.641 T (0 K).", "Measured on Ni (Fm-3m): saturation magnetisation 0.641 T.", "Measured on Ni (fcc, Fm-3m): saturation moment per atom 0.61 μB (298 K).", "Measured on Ni (fcc, Fm-3m): saturation moment per atom 0.616 μB (ground state, T = 0).", "Measured on Ni (fcc, Fm-3m): saturation moment per atom 0.61 μB (0 K)."], "ground_state": {"method": "r²SCAN", "program": "dft", "energy_above_hull_meV_per_atom": 17}, "notes_on_the_results": {"notes": ["By their coarse meshes of k-points, the list's energies can be several meV off.", "The polarisation is averaged over about 0.1 eV, and is negative since it favours the minority spin.", "Another structure of this formula, a measured one (COD 9013024) in space group Fm-3m, lies 17 meV per atom below the crystal.", "This is the lowest state found from nine collinear starts. The list's distances and energies, per Ni, are from rougher runs with fewer k-points, on the structure relaxed from parallel spins. With the two compared states relaxed and with the full k-points, the best other state lies 57 meV per Ni higher. The list leaves out further states, from +95 up."]}}